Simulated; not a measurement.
{"material": "amorphous La₅₃Hf₂₃Zr₁₇Si₇ oxide", "nominal_atomic_percent": {"Hf": 8.41, "La": 19.38, "O": 63.44, "Si": 2.56, "Zr": 6.22}, "how_its_cells_were_made": "The learned potential PET-MAD-S 1.6 cooled 6 melts of about 103 atoms (starting temperature 3600 to 4400 K) at 80 to 97 K/ps, with its pressure corrected to DFT's, to 45% of their starting temperature, and then to 300 K in a few ps. VASP, in r²SCAN+rVV10 without spin, then relaxed each glass's atoms and volume at 0 K. Springs kept the hot anions from pairing. So fast a quench leaves more disorder than a real glass has, and the composition may really crystallise or unmix.", "cell": "Number 2 of 6. One cell's values scatter about the glass's.", "atoms_in_the_cell": {"Hf": 9, "La": 20, "O": 66, "Si": 2, "Zr": 7}, "structure": {"method": "A learned potential's quench, last relaxed in r²SCAN+rVV10 by our DFT code.", "cubic_cell_side_angstrom": 11.531, "positions_angstrom": {"Hf": [[8.2, 5.37, 2.45], [0.79, 1.57, 9.09], [10.12, 7.23, 10.98], [0.04, 1.74, 0.71], [4.37, 0.14, 4.75], [0.8, 11.37, 2.93], [6.41, 5.79, 0.05], [8.37, 6.28, 8.25], [9.53, 2.22, 3.4]], "La": [[9.05, 3.25, 10.37], [3.77, 2.53, 7.37], [2.37, 2.69, 3.61], [4.48, 6.43, 8.75], [5.84, 5.16, 5.13], [10.19, 6.2, 5.36], [6.18, 2.7, 1.7], [2.39, 8.52, 4.35], [5.76, 7.93, 2.7], [2.99, 3.59, 11.27], [9.89, 8.42, 2.41], [0.45, 5.06, 2.13], [10.37, 2.92, 6.57], [9.94, 10.43, 5.32], [0.72, 5.24, 8.83], [8.67, 11.48, 0.61], [2.82, 7.63, 0.13], [4.25, 10.52, 8.38], [3.87, 11.29, 1.39], [6.83, 8.92, 10.22]], "O": [[4.28, 1.58, 3.16], [9.38, 10.09, 7.49], [2.85, 1.37, 5.56], [3.42, 8.02, 2.41], [11.33, 0.87, 7.4], [6.36, 0.93, 4.52], [11.05, 3.17, 8.87], [8.4, 1.6, 7.96], [4.56, 1.72, 0.12], [7.07, 1.77, 10.9], [3.98, 8.43, 9.58], [9.13, 8.0, 9.31], [11.15, 11.24, 1.19], [8.63, 7.55, 6.76], [7.9, 3.5, 3.19], [1.23, 0.74, 10.81], [0.48, 9.62, 6.58], [5.06, 1.5, 9.05], [5.42, 11.01, 10.65], [7.62, 9.45, 2.02], [6.12, 9.03, 7.89], [11.53, 1.97, 2.77], [8.82, 1.63, 5.29], [10.27, 1.18, 10.42], [5.47, 7.59, 0.31], [1.46, 6.17, 4.69], [6.45, 6.22, 7.12], [8.2, 10.76, 9.99], [10.03, 6.04, 2.89], [2.19, 3.06, 9.06], [9.05, 4.77, 7.18], [5.05, 4.66, 10.81], [11.21, 6.87, 7.47], [10.09, 8.3, 4.63], [6.65, 0.51, 1.74], [2.15, 9.83, 0.28], [2.64, 10.94, 3.58], [2.65, 4.3, 1.94], [7.5, 9.74, 5.05], [2.34, 0.52, 8.11], [0.27, 0.38, 4.8], [5.21, 7.54, 5.04], [11.32, 10.56, 9.19], [10.46, 3.75, 4.31], [0.27, 8.12, 9.95], [5.15, 10.27, 3.42], [3.25, 10.24, 6.06], [7.78, 4.33, 0.56], [8.48, 6.85, 0.79], [2.77, 6.0, 7.17], [6.09, 5.53, 2.14], [7.64, 6.37, 4.11], [6.0, 3.21, 6.47], [0.99, 4.23, 6.46], [0.11, 6.85, 0.8], [0.43, 3.61, 0.16], [3.4, 4.33, 5.27], [9.78, 5.53, 9.88], [10.07, 9.22, 0.12], [2.58, 5.76, 10.21], [9.16, 0.05, 3.19], [6.9, 6.47, 9.72], [1.95, 1.13, 1.66], [0.46, 9.44, 3.17], [9.51, 2.18, 1.23], [5.25, 0.44, 6.67]], "Si": [[2.14, 5.23, 5.86], [5.62, 1.12, 10.51]], "Zr": [[10.86, 8.7, 8.14], [0.34, 10.16, 11.07], [1.48, 11.37, 6.38], [6.78, 8.23, 6.21], [7.15, 10.94, 3.39], [7.0, 1.55, 6.39], [9.46, 0.07, 8.76]]}}, "density": {"method": "The volume that VASP's r²SCAN+rVV10 gave after the learned potential's quench.", "known_error": "It was 4% from the measured density (root mean square) in 45 oxide glasses and dense films.", "g_per_cm3": 6.64}, "thermal_conductivity": {"method": "Calculated by the harmonic theory of Allen and Feldman, in r²SCAN+rVV10 without spin, by our plane-wave PAW DFT code. That relaxed the cell's atoms again at its volume, to 0.003 eV/Å, and found its force constants by perturbation theory, at 500 eV and Γ. They were interpolated to 4×4×4 wavevectors, with the long-ranged forces of the Born charges. A mode's diffusivity sums its couplings to the others by the heat flux, and we gave that sum's delta function a Gaussian's standard deviation of 0.92 meV, which is four spacings of the lower half of the modes. The modes have Bose–Einstein statistics, and the structure is frozen at every temperature. Anharmonicity, the long free paths of sound waves, any electrons' heat and a film's interfaces are left out.", "known_error": "It usually reads low, and it failed its check on films. For about 55 bulk oxide glasses at room temperature, it gave a median 0.8 of the measured value, and 0.65 to 1.1 for eight in ten. About a quarter of those were measured as diffusivities, which we multiplied by our own heat capacities. For 19 oxide and nitride films the median was 0.8 too, but that range was 0.5 to 1.6, and it predicted the changes between one laboratory's films no better than assuming none. In–Zn and In–Ga–Zn oxides read 0.45 to 0.75, and no oxide of Hf or Zr could be checked. Other temperatures are nearly unchecked, and the cold values can be much lower still, as Si₃N₄'s was at 100 K.", "cautions": ["Some of these results are doubtful; see the notes after them."], "at_300_k_w_per_m_k": 0.749, "along_x_y_and_z_at_300_k_w_per_m_k": [0.709, 0.707, 0.832], "by_temperature_w_per_m_k": {"100 K": 0.409, "150 K": 0.545, "200 K": 0.64, "250 K": 0.705, "300 K": 0.749, "400 K": 0.803, "500 K": 0.831, "600 K": 0.848}, "notes_on_the_results": {"cautions": ["In this cell, some interpolated modes away from Γ are imaginary, and are left out."]}}, "dielectric_response": {"method": "Perturbation theory in r²SCAN+rVV10 by our DFT code, on a shifted 2×2×2 mesh, with the ions' part from the harmonic modes at Γ. One soft mode can dominate that part in a cell.", "known_error": "These weren't themselves checked against measurements. In 356 oxide cells both constants were a median 2% above those of a method in VASP, whose static constant erred by about 25% against measured oxides. That one was 1.6 to 1.8 times too high for five of nine films with much La or Zr, and only 0.4 to 0.6 of the four highest measured constants, those of Nb₂O₅, SrTa₂O₆, LaLuO₃ and a bismuth borate.", "electronic_dielectric_constant": 4.22, "static_dielectric_constant": 25.8, "mean_born_charges_e": {"Hf": 4.61, "La": 4.18, "O": -2.52, "Si": 3.34, "Zr": 4.89}}, "run_times": ["r²SCAN+rVV10 relaxation, perturbation theory with a field and Allen–Feldman sums in our DFT code (104 atoms): 965 s on 16 vCPUs (AMD EPYC)."]}